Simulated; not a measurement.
{"formula": "Ti6V2Mo", "space_group": "P-1", "property": "electric field gradients and quadrupole couplings", "method": {"name": "r²SCAN", "program": "dft", "known_error": "In our tests on 74 crystals, none a known magnet or with a U, 83 quadrupole couplings lay typically 10% from the measured ones, but small ones can be far off, and in four salts with nearly degenerate d orbitals Fe's Mössbauer splittings were mostly 1.6 to 3 times too large."}, "notes": ["The gradients are for atoms at rest. Vzz is the tensor's principal value of largest size. A coupling is the size of eQVzz/h, for the isotope's tabulated quadrupole moment Q (Stone, IAEA, INDC(NDS)-0833, 2021). A site's number counts its element's sites in the structure's order.", "The gradients are those of the magnetic state, whose order, uneven filling of the orbitals or slight distortion can give a site a gradient or an asymmetry that the structure's symmetry forbids. Where it makes a site's atoms differ, the largest is given. An NQR line leaves out the hyperfine field of that order, which would split it.", "The remaining notes are on the crystal's structure and ground state.", "r²SCAN can give a metal moments that are too large, or that the real one lacks, and can choose the wrong order."], "caution": "Some of these results are doubtful; see the notes after them.", "values": {"sites": {"Ti1": {"Vzz_1e21_V_per_m2": 1.56, "asymmetry": 0.31, "isotope": "49Ti", "quadrupole_coupling_size_MHz": 9.33, "highest_NQR_line_MHz": 1.98}, "Ti2": {"Vzz_1e21_V_per_m2": 1.44, "asymmetry": 0.98, "isotope": "49Ti", "quadrupole_coupling_size_MHz": 8.58, "highest_NQR_line_MHz": 1.65}, "Ti3": {"Vzz_1e21_V_per_m2": -1.92, "asymmetry": 0.68, "isotope": "49Ti", "quadrupole_coupling_size_MHz": 11.5, "highest_NQR_line_MHz": 2.34}, "V": {"Vzz_1e21_V_per_m2": 1.82, "asymmetry": 0.92, "Vzz_axis": "at 86° to its shortest bond (to V)", "isotope": "51V", "quadrupole_coupling_size_MHz": 2.29, "highest_NQR_line_MHz": 0.445}, "Mo": {"Vzz_1e21_V_per_m2": 9.88, "asymmetry": 0.67, "isotope": "95Mo", "quadrupole_coupling_size_MHz": 5.26, "highest_NQR_line_MHz": 1.47}}}, "structure": {"cell": {"a": 2.862, "b": 6.852, "c": 7.686, "alpha": 99.53, "beta": 90.56, "gamma": 98.47}, "sites": [["Ti", "2i", 0.1559, 0.6834, 0.1084], ["Ti", "2i", 0.2909, 0.0038, 0.6656], ["Ti", "2i", 0.4336, 0.3421, 0.2352], ["V", "2i", 0.101, 0.3384, 0.5564], ["Mo", "1a", 0, 0, 0]], "relaxed_in": "r²SCAN", "starting_structure": "a calculated one from the Alexandria database"}, "ground_state": {"method": "r²SCAN", "program": "dft", "energy_above_hull_meV_per_atom": 43, "magnetic_order": "antiferromagnetic"}, "notes_on_the_results": {"notes": ["By Löwdin's projections, V's d orbitals hold 3.97 electrons, and dxy + dx²−y² − (dxz + dyz)/2 − dz² is +0.01, with z along the axis of Vzz. These counts move charge from anions to cations, so they compare only between sites with like neighbours, and to about 0.03 electron. A positive imbalance makes Vzz more positive, but uneven p orbitals, which aren't counted, often outweigh it.", "At Ti1, Ti2, Ti3 and Mo, a coarser mesh of k-points may change the gradient by up to a quarter, or by 0.04 × 10²¹ V/m² where it is small.", "Where the asymmetry is near 1, Vzz's sign and axis say little."]}, "run_times": {"this_property": ["r²SCAN single point with electric field gradients, 2 runs (18 atoms, spin-polarised): 3.8 min (324 k-points) and 7.3 min (660 k-points) on 16 vCPUs (AMD EPYC).", "r²SCAN single point (18 atoms, 450 k-points, spin-polarised): 9.3 min on 16 vCPUs (AMD EPYC).", "Together these used 5.4 vCPU-hours."]}}